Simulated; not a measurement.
{"formula": "K4Mn3SnCl12", "space_group": "Im-3m", "property": "magnetic ground state among collinear orders", "method": {"name": "r²SCAN+U+rVV10 (U = 1.7 eV on Mn)", "program": "dft", "known_error": "On oxides and halides with a U in our tests, it told rightly whether a magnet has a net moment or is an antiferromagnet in 158 of 184, missed measured ordered moments by 0.3 μB on average, and gave an order to 10 of 11 that really have none. Its competing phases and elements may have used any of our builds. Put on one zero, their energies agreed within 0.13 meV per atom in nine of ten, but about one magnetic run in fifty ended in another state."}, "notes": ["The moments are spins alone, and a site's is that within a sphere whose radius is about 0.4 of its atom's shortest bond.", "The values with spin–orbit coupling rest on a further run, with no atom moved and the spins started along c. All the others leave it out.", "In our tests on five chlorides and bromides, the gap in r²SCAN with a U was up to 1.5 eV too narrow.", "With spin–orbit coupling a gap in r²SCAN+U+rVV10 is usually too narrow, so it needn't be nearer the real one than the gap without."], "caution": "Some of these results are doubtful; see the notes after them.", "structure": {"cell": {"a": 10.25}, "sites": [["K", "8c", 0.25, 0.25, 0.25], ["Mn", "6b", 0, 0.5, 0.5], ["Sn", "2a", 0, 0, 0], ["Cl", "12d", 0.25, 0, 0.5], ["Cl", "12e", 0.2635, 0, 0]], "relaxed_in": "r²SCAN+U+rVV10 (U = 1.7 eV on Mn)", "starting_structure": "a calculated one from the Alexandria database"}, "values": {"magnetic_order": "antiferromagnetic", "kind_of_order_is_decided_in_this_method": true, "net_moment_μB_per_formula_unit": 0.0, "site_moments_μB": {"Mn": [4.4, -4.4]}, "with_spin_orbit": {"sizes_of_spin_moments_μB": {"Mn": 4.4}}, "without_it_on_the_same_k_points": {"sizes_of_spin_moments_μB": {"Mn": 4.4}}, "list_of_orders": [{"order": "the ground state's order (spins opposed in all of the Mn–Mn pairs at 5.13 Å)", "energy_meV_per_magnetic_atom": -23}, {"order": "spins opposed in 2/3 of the Mn–Mn pairs at 5.13 Å", "energy_meV_per_magnetic_atom": -15.3}, {"order": "spins opposed in 1/3 of the Mn–Mn pairs at 5.13 Å", "energy_meV_per_magnetic_atom": -7.8}, {"order": "parallel spins", "energy_meV_per_magnetic_atom": 0}]}, "ground_state": {"method": "r²SCAN+U+rVV10", "program": "dft", "energy_above_hull_meV_per_atom": 63}, "notes_on_the_results": {"notes": ["By their coarse meshes of k-points, the list's energies can be several meV off.", "Spins are opposed in all of the Mn–Mn pairs at 5.13 Å and in none at 7.25 Å. The spins form alternating (111) layers, 3.0 Å apart. The pairs that Cl bridges at over 140° are Mn–Cl–Mn at 5.13 Å (180°), all opposed.", "This is the lowest state found from four collinear starts. The list's distances and energies, per Mn, are from rougher runs with fewer k-points, on the structure relaxed from parallel spins. With the two compared states relaxed and with the full k-points, this state lies 24 meV per Mn below parallel spins.", "The ground state's band edges weren't searched for again with spin–orbit coupling, so its gap with that may be too wide."]}}